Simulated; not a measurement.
{"formula": "Hg2W2O7", "space_group": "P2/c", "property": "Bader charges", "method": {"name": "r²SCAN, with Bader's analysis of the density", "program": "our DFT code", "known_error": "In our tests on over 100 crystals, our DFT code's and VASP's mean charges of an element differed by 0.01 e in the median, and by about 0.3 e at most, in perchlorates, where our DFT code's match a calculation with all the electrons."}, "notes": ["Sites are numbered by element in the order of the structure's list, and are given only where an element's atoms differ by 0.05 e or more.", "A Bader charge is not an oxidation state: in a salt it's usually smaller, and in an alloy it also counts how the atoms share the space.", "Our own script averages the atoms' charges, and gives any maximum of the density on a bond between two like atoms of a non-metal or metalloid to those atoms.", "The values leave out spin–orbit coupling.", "The remaining notes are on the crystal's structure and ground state.", "The gap in r²SCAN is typically 20 to 30% too narrow, by our tests."], "values": {"mean_charges_e": {"Hg": 0.67, "W": 3.11, "O": -1.08}, "charges_of_unlike_sites_e": {"O1": -1.16, "O2": -0.95, "O3": -1.11, "O4": -1.14}, "mean_basin_volumes_Å3": {"Hg": 24.9, "W": 9.1, "O": 14.1}}, "structure": {"cell": {"a": 6.129, "b": 3.86, "c": 14.559, "beta": 104.57}, "sites": [["Hg", "4g", 0.1474, 0.1637, 0.062], ["W", "4g", 0.3098, 0.4952, 0.8144], ["O", "2e", 0, 0.4529, 0.25], ["O", "4g", 0.294, 0.4667, 0.4307], ["O", "4g", 0.3087, 0.0325, 0.8006], ["O", "4g", 0.3687, 0.4595, 0.1686]], "relaxed_in": "r²SCAN", "starting_structure": "a calculated one from the Materials Project"}, "ground_state": {"method": "r²SCAN", "program": "our DFT code", "energy_above_hull_meV_per_atom": 0, "magnetic_order": "none"}, "run_times": {"this_property": ["Our DFT code, r²SCAN single point with Bader charges (22 atoms, 120 k-points): 12 s on 16 vCPUs (Intel Xeon)."]}}